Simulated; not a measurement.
{"formula": "SrTiO3", "space_group": "Pm-3m", "property": "an error bar on a formation energy", "method": {"name": "BEEF-vdW's ensemble, starting from the crystal as relaxed in r²SCAN", "program": "VASP 6.6.1", "settings": {"compare": "elements"}, "run_in": "BEEF-vdW", "as_run": ["Energies in BEEF-vdW, by VASP. Each spread is one standard deviation over its ensemble of functionals, with the structures and densities held.", "The crystal was relaxed again in BEEF-vdW, without spin, as its ground state had no moments, and its volume grew by 3.1%."], "by_quantity": ["formation energy: BEEF-vdW, with its ensemble's spread"], "in_general": "The crystal, its elements and competing phases are relaxed in BEEF-vdW, a trained functional with an ensemble of variants (Wellendorff et al., 2012). Of our 124 nonmagnetic compounds, 65% had a measured enthalpy within one spread. BEEF-vdW's formation enthalpies were 0.18 eV per atom too shallow for insulators, 0.12 for carbides, nitrides and borides, and about right for intermetallics. The spread misses errors that all variants share, as in NiO. VASP gives the energies, their parts, forces and stresses, and ASE makes the ensemble's members from the parts. Our own scripts step the structures to their minima, take differences between phases, and work out the members' spread and shares."}, "notes": ["Energies in BEEF-vdW, by VASP. Each spread is one standard deviation over its ensemble of functionals, with the structures and densities held.", "It wasn't set against any competing phase."], "values": {"formation_energy_in_BEEF-vdW_in_eV_per_atom": -3.185, "spread_of_the_formation_energy_over_BEEF-vdW's_ensemble_in_eV_per_atom": 0.311}, "structure": {"cell": {"a": 3.907}, "sites": [["Sr", "1a", 0, 0, 0], ["Ti", "1b", 0.5, 0.5, 0.5], ["O", "3c", 0, 0.5, 0.5]], "relaxed_in": "r²SCAN", "starting_structure": "a measured one from the Crystallography Open Database"}, "notes_on_the_results": {"notes": ["The crystal was relaxed again in BEEF-vdW, without spin, as its ground state had no moments, and its volume grew by 3.1%.", "Formation energy: −3.185 eV per atom, with a spread of 0.311, from fcc Sr (space group Fm-3m), hcp Ti (space group P6_3/mmc) and O₂ molecules."], "on_the_method": {"uncertainty_of_the_calculation": {"formation energy": "0.31 eV per atom"}}}, "run_times": {"this_calculation": ["VASP, BEEF-vdW single point, 2 runs (5 atoms): 25 s (500 k-points) and 39 s (5×5×5 k-mesh, light settings) on 16 vCPUs.", "The learned potential PET-OMat, finite-difference Hessian to precondition DFT's relaxation (5 atoms): 13 s on 4 vCPUs (AMD EPYC).", "VASP, BEEF-vdW relaxation (5 atoms, 5×5×5 k-mesh, 3 steps): 54 s on 16 vCPUs (AMD EPYC).", "VASP, BEEF-vdW single point with its error ensemble, 4 runs: from 16 s (1 atom, 2,000 k-points) to 4.4 min (2 atoms, 1 k-point, spin-polarised) on 16 vCPUs (AMD EPYC), summing to 5.7 min.", "Together these used 2.1 vCPU-hours."]}}